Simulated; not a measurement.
{"film": "amorphous In–Ga–Mg oxide (In:Ga:Mg = 1:1:1)", "defect": "an oxygen vacancy", "series": "Oxygen vacancies in amorphous In–Ga–Mg oxide (In:Ga:Mg = 1:1:1), from site to site", "method": "Plane-wave PAW DFT in our DFT code, at the one k-point (¼, ¼, ¼) and at the film's own fixed lattice. r²SCAN found the structures, with the middle of a smooth cutoff at 330 eV in the searches and then at 540 eV. HSE06, DD-PBE0 and HISS are single points at those structures, at 510 eV. DD-PBE0 has 1/ε∞ = 0.3 of exact exchange, by the film's calculated ε∞, and HISS is a double range-separated hybrid. An even number of electrons was relaxed without spin, and then tested for a lower magnetic state in r²SCAN, but in the hybrids only at saddles with a narrow gap. \"HSE06, relaxed\" is no single point, but has each structure converged again in HSE06. At each charge DFT relaxed starting structures about the site, and for a full shell that stayed there a learned potential proposed more. The lowest form at the site was taken, which needn't be the lowest in the cell. Where hops were searched, it then settled, step by step, into any lower minimum that it reaches with its electrons kept, either over less than 0.2 eV or, if that minimum is no hop away, by a way no higher than its lowest hop. Values are for the settled form unless they say otherwise. A vacancy lies at that O site of the perfect film which is left over when all O are matched to those by the least movement, so it can move while trapped electrons stay on some of the same metals. An ionised one often settles at another site, and its main level then includes that move. Annealing, which wasn't done, would let an ionised one find lower sites and the glass close up further about it, and so raise its levels. Where no other start held two electrons, some moved metals or an O by 1 to 3 Å to make room for them, and how fast such a form arises is unknown. A formation energy has the Fermi level at the conduction edge, counts O from ½O₂ and H from ½H₂ at rest, and has Kumagai and Oba's correction for a charge's images. A level (q/q′) is the Fermi level at which those charges tie. Levels are counted from the same method's conduction edge in the perfect cell, with its atoms at rest, so a negative one is in the gap and a positive one in the band. That edge is at Γ, from a 2×2×2 mesh. Electrons that spread over more than a quarter of the atoms are the band's, and give no value. Atoms' shares and charges, lengths and harmonic wavenumbers are r²SCAN's. A free energy adds the ideal gas and three modes for each atom that comes or goes, and no other change in the film's vibrations or edges. To see whether the glass itself had relaxed, each full shell's form was undone, with any missing O put back in the best of up to 25 holes. A form one hop away wasn't, and may include such a gain. It's the end of one of the lowest few hops, and others may end lower. A metal counts as bonded to O and to H within 2.65 and 2.45 Å for In, 2.35 and 2.2 Å for Ga and 2.65 and 2.45 Å for Mg. A bond to O is broken or made if it passes that by 0.15 Å on both sides. Coordinates are in Å from the O, the vacant site, the H or the middle of two H.", "film's_making": "The film is modelled by 6 cubic and periodic cells of 154 atoms, with no surface and no hydrogen of their own. They're fully oxidised (In at +3, Ga at +3, Mg at +2), so no cation dopes them, and they have no carriers. A learned potential cooled each from a melt, at 30 K/ps from 1,900 to 700 K, at no pressure. Its cations began mixed at random, and cells so small can't show whether they would separate. r²SCAN relaxed the cells to zero pressure, though a cube keeps a shear stress, mostly of 1 to 2 GPa, and aged them: it put a vacancy (neutral, and +2) or a proton at each O, or a hydride beside each metal atom, relaxed, undid that and relaxed again, and kept forms that were over 0.04 eV lower with no O–O or metal–metal bond. A wider search can still find lower ones. A sputtered or ALD film isn't made so, and its structure may differ.", "known_errors": "A random sample of defects was repeated, across some tens of amorphous oxides of In or Sn with various other cations. At the same structures, 34 r²SCAN levels differed in VASP by 0.03 eV, and 70 formation energies by 0.05 (root mean squares; 2 and 4% of the gap). From each method's conduction edge, 136 levels lay on average 0.53 eV higher in r²SCAN than in the RPA with G₀W₀'s edge, and 0.38 higher in HSE06 (20 and 14% of G₀W₀'s gap). DD-PBE0's and HISS's differed from the RPA's by 2 and 4% of it (root mean squares), though their gaps are 19 and 23% wider. None of those was a one-electron level, or that of a hydroxyl's own search. The following tests are of the same methods in amorphous In–Ga–Zn oxides, and not in this film. At 34 sites r²SCAN's search was repeated with twice the effort and another seed. Of their 60 forms, 49 kept their energy within 0.05 eV. Seven came out lower, by up to 0.4 eV (about 30% of r²SCAN's gap), and four higher, by up to 0.75. Forms in five compositions were relaxed again in cells eight times as large, in r²SCAN at the lower cutoff and with no new search. Some bare vacancies then gave their electrons to the band, and fell by 0.4 to 1.5 eV (30% of r²SCAN's gap or more), so the small cell can hold forms that a film wouldn't. They were all three neutral ones whose filled level lay within 0.3 eV of the conduction edge, three of 13 from there to 0.7, and seven of nine at +1 within 0.6, but none of 13 deeper forms. With electrons kept at the defect, 39 levels moved by 0.05 eV (root mean square; 4% of that gap), and 81 formation energies by 0.06, but 20 others, in which more than five atoms move over 0.5 Å, by 0.18 (15%). Where the ionised vacancy barely stays at its site, how far it settles depends on the search. ", "lab_check": "Nothing that this method gives for defects in this film has been checked against measurements. Against six measured amorphous oxides with Sn or Mg, HSE06's gaps were on average 31% too narrow, and HISS's and DD-PBE0's 12 and 15% off (root mean squares). What follows is of the same method in oxides of In, Ga and Zn alone. We found no measured thermodynamic level or formation energy of this defect in an amorphous film, so those and their trends with composition are unchecked. In crystalline ZnO, each method makes the vacancy deep, with no stable +1 charge, as is observed. Its filled level's depth there was 32% (1.0 eV) less than its absorption peak's energy in HSE06, which misses our bar of 0.8 eV, and 9 to 11% less in DD-PBE0 and HISS. With no bar set, 53 neutral vacancies' filled levels in amorphous InGaZnO₄ were compared with the mean optical depths of states in two sorts of transistor, which were put down to vacancies only by comparison with DFT. On average HSE06's were 17 and 31% too shallow, DD-PBE0's 36 and 13% too deep, and HISS's within 15%. HSE06's gap of amorphous InGaZnO₄ is 21% under measured ones, and DD-PBE0's and HISS's are 8 to 9% over.", "cell": {"atoms": "In22 Ga22 Mg22 O88", "side_Å": 12.51, "film's_density_g/cm³": 5.2}, "site": "cell 5, site 103 (In2Mg2), an O that was chosen at random, apart from its cell's others", "that_O_in_the_perfect_film": {"its_metals_(and_how_many_O_each_has)": "Mg at 1.99 Å (5 O), In at 2.08 Å (5 O), Mg at 2.12 Å (5 O), In at 2.25 Å (6 O)", "Bader_charge_e": -1.43, "electron's_potential_energy_over_the_mean_at_O_eV": 0.57, "atoms_within_3.5_Å_xyz": "O 0.00 0.00 0.00; Mg -0.65 1.20 -1.44; In -1.27 0.47 1.58; Mg -0.41 -2.08 -0.03; In 1.90 -0.07 1.20; O -2.16 -1.37 0.71; O 0.59 0.30 -2.63; O 0.89 -2.11 1.46; O 0.46 0.29 2.83; O -2.62 0.64 -1.28; O -0.24 2.95 -0.57; In 1.87 -1.28 -2.19; O 2.51 1.83 0.69; O 2.91 -1.39 -0.25; O 0.91 -2.92 -1.21; Mg 1.74 2.86 -0.74; Ga -3.22 -0.97 -0.74"}, "cell's_gap_eV": {"r²SCAN": 1.87, "HSE06": 2.89, "DD-PBE0": 4.07, "HISS": 3.83, "HSE06, relaxed": 2.95}, "calculated_static_permittivity_in_the_correction": 12.0, "charges": [{"charge": "+2", "starting_structures": "25, of which 2 went to another place or bonding", "film's_change": {"furthest_move": "O by 1.51 Å", "move_over_0.5_Å": "3 O", "bonds_broken": "1 In–O, 1 Ga–O and 1 Mg–O", "bonds_made": "1 In–O and 2 Mg–O"}, "atoms_within_3.5_Å_xyz": "O 0.12 -0.51 -1.47; In -1.30 0.76 1.40; O -0.27 2.13 0.00; Mg -0.33 -2.13 -0.28; Mg -0.75 1.23 -1.68; O -1.89 -1.17 0.58; In 2.09 -0.11 1.32; O 0.86 -1.93 1.35; O 0.39 0.38 2.60; O -2.70 0.72 -1.32; In 1.86 -1.43 -2.05; Mg 1.64 2.64 -0.55; O 2.69 1.74 0.76; O 2.98 -1.45 -0.17; Ga -3.13 -0.94 -0.78", "formation_energy_eV": {"r²SCAN": 3.46, "HSE06": 3.65, "DD-PBE0": 4.71, "HISS": 4.63, "HSE06, relaxed": 3.72}, "of_which_the_images'_correction_in_r²SCAN_eV": 0.37}, {"charge": "+1", "starting_structures": "3, of which 1 gave electrons to the conduction band", "trapped_electrons": {"of_the_highest_filled_level": "In with 4 O has 31% (and gains 0.44 e)"}, "has_settled_at_another_O_site": {"its_metals_(and_how_many_O_each_has)": "Ga at 1.85 Å (5 O), Mg at 1.94 Å (5 O), In at 2.08 Å (5 O)", "Bader_charge_e": -1.39, "electron's_potential_energy_over_the_mean_at_O_eV": 0.46}, "from_the_chosen_site_Å": 2.71, "film's_change": {"furthest_move": "O by 1.60 Å", "move_over_0.5_Å": "1 O and 1 Mg", "bonds_broken": "1 Ga–O and 1 Mg–O", "bonds_made": "2 Mg–O"}, "trapped_electrons'_Kohn–Sham_level_eV": {"r²SCAN": -0.36, "HSE06": -0.75, "DD-PBE0": -1.72, "HISS": -1.16, "HSE06, relaxed": -0.93}, "formation_energy_eV": {"r²SCAN": 3.66, "HSE06": 3.68, "DD-PBE0": 4.27, "HISS": 4.4, "HSE06, relaxed": 3.7}, "of_which_the_images'_correction_in_r²SCAN_eV": 0.12}, {"charge": "0", "starting_structures": "37, of which 9 gave electrons to the conduction band", "trapped_electrons": {"of_the_highest_filled_level": "In with 4 O has 32% (and gains 0.98 e), Mg with 4 O has 7% (and gains 0.03 e)", "closest_of_those_metals": "In–Mg at 2.95 Å, against 3.17 in the perfect film"}, "film's_change": {"furthest_move": "O by 0.46 Å"}, "atoms_within_3.5_Å_xyz": "In -1.20 0.62 1.40; Mg -0.79 1.35 -1.43; O 0.70 0.39 -2.19; In 1.99 -0.06 1.33; Mg -0.42 -2.43 -0.05; O -2.01 -1.47 0.58; O 0.85 -2.00 1.38; O 0.47 0.27 2.85; O -2.65 0.58 -1.38; O -0.22 3.06 -0.60; O 2.47 1.80 0.68; In 1.92 -1.32 -2.13; O 2.94 -1.37 -0.18; O 1.01 -3.00 -1.17; Mg 1.73 2.82 -0.76; Ga -3.17 -1.02 -0.77", "trapped_electrons'_Kohn–Sham_level_eV": {"r²SCAN": -0.4, "HSE06": -0.84, "DD-PBE0": -1.79, "HISS": -1.19, "HSE06, relaxed": -0.95}, "formation_energy_eV": {"r²SCAN": 3.68, "HSE06": 3.44, "DD-PBE0": 3.54, "HISS": 3.91, "HSE06, relaxed": 3.43}}], "level_(+2/0)_from_the_conduction_edge_eV": {"r²SCAN": 0.11, "HSE06": -0.11, "DD-PBE0": -0.58, "HISS": -0.36, "HSE06, relaxed": -0.15}, "stable_charge_at_the_conduction_edge,_before_any_hop": {"r²SCAN": "+2", "HSE06": "0", "DD-PBE0": "0", "HISS": "0", "HSE06, relaxed": "0"}, "those_methods_agree_on_it": false, "notes": ["At charge +1, in r²SCAN, the highest filled level lies over the conduction edge or within 0.6 eV of it, so in a larger cell the band may take its electrons."], "note_on_the_runs": "A run of rough relaxations has up to four, with the time of all and the steps of the longest.", "run_times": ["rough r²SCAN relaxations of a search, in our DFT code, 29 runs (153 to 154 atoms): 64 to 1,474 s each on 4 vCPUs (AMD EPYC, Intel Xeon).", "relaxations with a learned potential, and not DFT, 2 runs (153 atoms): 4 s each on one shared H100.", "r²SCAN relaxation and single point, in our DFT code, 4 runs (153 to 154 atoms): 197 to 615 s each on 8 vCPUs (AMD EPYC, Intel Xeon).", "single points in HSE06, DD-PBE0, HISS, with the search for lower states, in our DFT code, 3 runs (153 atoms): 633 to 3,512 s each on 16 vCPUs (AMD EPYC, Intel Xeon).", "HSE06 relaxation and single point, in our DFT code, 3 runs (153 atoms): 381 to 1,293 s each on 16 vCPUs (AMD EPYC, Intel Xeon).", "the molecule O₂ in each method, in our DFT code (2 atoms): 476 s on 8 vCPUs (Intel Xeon).", "r²SCAN force constants by finite differences, in our DFT code (154 atoms): 219 s on 8 vCPUs (AMD EPYC).", "single points in HSE06, DD-PBE0, HISS, with the search for lower states, in our DFT code (154 atoms): 53 s on one H100.", "HSE06 relaxation and single point, in our DFT code (154 atoms): 23 s on one H100.", "single points in r²SCAN, HSE06, DD-PBE0, HISS, with the search for lower states, in our DFT code (154 atoms): 167 s on one H100.", "single points in HSE06, with the search for lower states, in our DFT code (154 atoms): 32 s on one H100."]}